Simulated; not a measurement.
{"formula": "MgS", "space_group": "Fm-3m", "property": "the optical frequencies, with the atoms that move in each", "method": {"name": "lattice dynamics at Γ, starting from the crystal as relaxed in vdW-DF2", "program": "VASP 6.6.1", "run_in": "vdW-DF2", "as_run": ["VASP calculated the vibrations at Γ from displacements in vdW-DF2, for the relaxed crystal."], "in_general": "The harmonic frequencies at the zone centre of the primitive cell are calculated in the ground state's own method and magnetic order, for a metal or an insulator. They leave out the longitudinal shift, anharmonicity and the rest of the zone, so they can't show that a crystal is stable. Against 15 or more crystals' measurements, r²SCAN's and HSE06's highest frequency was typically 2 or 3% off, more if soft. Our DFT code gives the force constants, or VASP the forces on displaced atoms, from which our own scripts take them. The scripts impose the crystal's symmetry and the acoustic sum rule, and find the modes."}, "notes": ["VASP calculated the vibrations at Γ from displacements in vdW-DF2, for the relaxed crystal."], "structure": {"cell": {"a": 5.301}, "sites": [["Mg", "4a", 0, 0, 0], ["S", "4b", 0.5, 0.5, 0.5]], "relaxed_in": "vdW-DF2", "starting_structure": "a measured one from the Crystallography Open Database"}, "values": {"lowest_optical_vibration_at_Γ_in_cm⁻¹": 186, "highest_vibration_at_Γ_without_the_longitudinal_shift_in_cm⁻¹": 186}, "notes_on_the_results": {"notes": ["Optical vibrations at Γ in cm⁻¹: 186 (×3). Its kinetic energy is 57% Mg and 43% S. In a polar crystal these are the transverse frequencies.", "Each element's frequency in cm⁻¹, if one of its atoms moved in every primitive cell, all in step, with the other atoms held, as a root mean square over sites and directions: Mg 140 and S 122. That leaves out the forces between an atom and its own copies, the nearest 3.7 Å away, so an atom that moved alone could be far faster. The root mean square of all the frequencies at Γ, with the three acoustic ones as zero, is 131 cm⁻¹."]}, "run_times": {"this_calculation": ["VASP, vdW-DF2 forces in one displaced cell for Γ phonons, 2 runs (2 atoms, 6×6×6 k-mesh): 13 to 22 s each on 16 vCPUs (AMD EPYC)."]}}